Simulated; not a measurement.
{"material": "amorphous SiO₂/largely crystalline HfO₂ with an oxide layer of 50% P and 50% Zr", "family": "dipole layers between amorphous silica and largely crystalline hafnia", "design": {"dopant": "Zr", "codopant": "P", "share": 50}, "added_cations_1e14_per_cm2": {"P": 3.63, "Zr": 3.63}, "method": "Learned potentials made this structure. NEP89 quenched the two films, and PET-MAD relaxed them, and then, with every mass set to 25 u, melted the middle of the stack at 5000 K, held it at 3200 K for 4.5 ps, cooled it to 1400 K in 9 ps and then to 100 K, and relaxed it. r²SCAN at 500 eV (PAW, Γ point, dipole correction) then relaxed it for up to 12 steps, towards 0.12 eV/Å. Atoms tagged 0 stayed where the potentials put them, and those tagged 2 moved as one body. The undoped stacks' and crystalline oxides' values were calculated beforehand in the DFT code, with the same PAW files. A threshold shift is the vacuum step of a blank, which is the same stack with a layer of HfO₂, less this stack's. In trials with P alone, no chain of bonds joined the silica to the hafnia in 3 of 16 cells. The shift of such a cell is that of two separate faces with the oxide between them, and not of a bonded gate stack.", "check_against_measurements": "This method missed its check: for six elements, differences between mean shifts were 0.32 V off, where 0.25 was allowed and predicting no change gives 0.44. That supports a large change's direction, and not its size. The other quantities are unchecked. No measured shift was compared for P. No measured shift was compared for Zr.", "limits": "There is no silicon channel, gate metal or fixed charge, and the layer was put at the interface by hand. The potentials have no explicit long-range electrostatics. PET-MAD's energies favour large dipoles more than r²SCAN's do, so it probably exaggerates differences between layers. The slab's free faces can set its gap. The melt's height is fixed by an assumed volume for each oxide, which the added thickness mostly repeats.", "note": "This is one small glass. Its step scatters from glass to glass by 0.6 to 1.2 V, depending on the layer, so only the mean of many is a prediction. A state's shares are as the DFT code divides it among the atoms, and another division would give other shares.", "zero_of_the_shifts": "The blank only adds HfO₂ to HfO₂, which should shift nothing, yet its vacuum step lies 0.26 ± 0.05 V from that of the stack with no layer, for an unknown cause. So the zero of these shifts is unsure by about that much, and those from the blank were mostly more negative than the measured ones.", "threshold_shift_of_all_cells_V": {"mean": -0.347, "standard_error": 0.082, "cells": 127, "mean_from_the_stack_with_no_layer": -0.082}, "r2SCAN": {"vacuum_step_hafnia_less_silica_eV": -0.729, "slab_gap_eV": 4.165, "highest_filled_state_shares": {"O": 0.96, "Si": 0.0, "Hf": 0.04, "Zr": 0.0, "P": 0.0}, "lowest_empty_state_shares": {"O": 0.33, "Si": 0.0, "Hf": 0.26, "Zr": 0.4, "P": 0.0}, "threshold_shift_V": -0.277, "largest_force_left_eV_per_angstrom": 0.081, "dopants": {"P": {"effective_coordination_number": 3.97, "oxygen_bond_angstrom": 1.535, "share_of_its_oxygens_on_Si": 0.19, "share_of_its_oxygens_on_Hf": 0.62}, "Zr": {"effective_coordination_number": 4.42, "oxygen_bond_angstrom": 2.03, "share_of_its_oxygens_on_Si": 0.18, "share_of_its_oxygens_on_Hf": 0.53}}, "Si_O_Si_bridges": 44, "oxygens_on_one_Si": 8, "O_O_bonds": 0}, "structure_from_the_learned_potentials": {"cell_angstrom": [10.5, 10.5, 30.0], "elements": "O Si O Si O O O O O O Si O Si O O O O Si O Si O O O Si O O Si O O O O Si Si Si O O Si O Si O O O O O O O Si Si Si O Si O Si Si O Si O O O O Si O Si Si O O O O O O Si O O Hf O O Hf Hf Hf Hf O Hf O O Hf O Hf Hf Hf Hf O Hf O O O Hf O O Hf Hf O O O O O O O O O O O Hf Hf O O O O O Hf O Hf Hf O Hf Hf O O O Hf O O O O O O O Hf O O O O O O O O Zr P Zr O Zr O Zr P P O O O O O O O O O O O O O O O P", "tags": "01110011101001001010010001100110000011100011000111010000011110111111101121121222211212222111122112211222212212121121222121121112222112111112121111111111111111111111111111", "positions_angstrom": [[3.092, 1.121, 7.766], [1.0, 9.085, 10.711], [5.445, 5.911, 9.688], [7.42, 8.457, 11.289], [2.183, 6.984, 5.975], [3.866, 6.94, 8.015], [2.113, 2.114, 9.904], [10.263, 8.317, 9.964], [2.591, 1.47, 12.516], [9.058, 6.115, 8.684], [4.979, 8.722, 12.844], [5.565, 9.463, 7.608], [1.804, 0.98, 8.731], [4.594, 4.124, 14.342], [3.583, 2.873, 5.952], [0.832, 9.074, 6.613], [8.281, 2.154, 11.032], [8.568, 6.41, 7.174], [1.7, 10.128, 9.707], [7.041, 9.083, 8.169], [3.903, 4.361, 8.249], [1.972, 7.982, 11.359], [1.005, 6.893, 8.286], [4.42, 4.039, 6.735], [9.868, 6.897, 6.284], [7.355, 6.857, 11.233], [3.648, 0.832, 13.57], [9.535, 0.22, 5.605], [8.294, 2.97, 8.234], [1.341, 3.714, 11.807], [6.331, 9.272, 12.156], [8.001, 0.454, 6.138], [0.483, 0.132, 6.34], [3.167, 1.306, 6.161], [6.786, 10.088, 5.4], [8.024, 4.979, 6.551], [4.292, 4.608, 12.803], [7.406, 4.407, 10.275], [0.0, 4.38, 11.252], [7.524, 7.674, 7.415], [7.779, 2.079, 5.959], [0.487, 0.898, 7.787], [7.283, 8.997, 9.767], [0.18, 5.925, 10.788], [7.997, 10.326, 7.667], [5.934, 3.531, 6.941], [3.774, 6.914, 6.371], [8.443, 3.253, 9.82], [2.479, 2.65, 11.407], [4.444, 7.665, 11.733], [7.532, 3.424, 6.883], [5.663, 5.204, 12.215], [3.947, 5.738, 9.122], [5.308, 9.598, 6.01], [4.627, 8.132, 5.659], [0.841, 7.464, 6.762], [4.285, 0.281, 5.593], [7.142, 3.132, 13.288], [8.758, 8.656, 12.223], [0.406, 9.732, 12.126], [8.526, 2.74, 12.576], [4.343, 5.45, 5.907], [10.358, 6.764, 9.444], [6.47, 5.562, 10.867], [10.013, 3.655, 9.892], [0.045, 1.265, 16.702], [3.862, 3.482, 11.692], [2.92, 5.868, 10.319], [9.339, 1.687, 13.492], [1.712, 0.873, 5.528], [3.061, 6.847, 11.61], [9.385, 4.148, 12.403], [3.579, 3.144, 22.593], [8.913, 7.476, 17.35], [6.277, 4.212, 16.598], [8.779, 8.39, 24.548], [3.14, 10.116, 20.462], [10.076, 3.139, 24.176], [2.165, 8.391, 23.075], [4.828, 3.139, 24.178], [6.3, 10.139, 22.786], [8.387, 4.315, 16.919], [3.185, 7.574, 18.684], [8.828, 6.638, 22.59], [1.249, 7.869, 19.015], [8.779, 1.392, 24.548], [10.076, 6.638, 24.176], [10.077, 10.138, 24.177], [7.413, 1.389, 23.072], [6.015, 4.53, 18.897], [4.706, 6.331, 16.649], [8.58, 2.906, 20.439], [1.213, 5.777, 18.876], [8.828, 10.138, 22.591], [3.53, 8.392, 24.551], [0.844, 1.304, 18.488], [7.366, 1.332, 20.975], [3.53, 4.896, 24.552], [2.164, 4.892, 23.076], [8.033, 6.657, 20.35], [8.868, 9.574, 17.028], [0.72, 4.89, 24.598], [3.53, 1.392, 24.55], [8.78, 4.891, 24.549], [1.051, 6.641, 22.787], [10.109, 4.428, 20.218], [8.83, 3.14, 22.59], [5.973, 8.388, 24.596], [2.385, 1.453, 20.914], [6.301, 3.139, 22.787], [4.406, 10.205, 16.69], [4.827, 10.138, 24.177], [6.178, 2.746, 14.947], [2.17, 8.218, 20.932], [5.972, 1.389, 24.599], [2.91, 5.022, 20.909], [1.05, 3.14, 22.789], [1.051, 10.141, 22.788], [7.414, 4.889, 23.072], [9.89, 1.655, 19.71], [2.163, 1.391, 23.076], [3.956, 6.901, 20.445], [1.484, 9.948, 19.076], [7.413, 8.39, 23.073], [6.319, 10.197, 20.384], [4.044, 4.225, 18.38], [1.594, 3.269, 19.107], [3.579, 10.141, 22.592], [4.827, 6.639, 24.176], [6.3, 6.639, 22.786], [3.579, 6.642, 22.592], [7.611, 4.796, 20.95], [9.599, 7.558, 19.307], [0.722, 8.39, 24.6], [2.627, 7.968, 15.416], [4.677, 0.675, 19.859], [3.47, 3.215, 20.353], [5.786, 6.309, 19.859], [7.736, 3.366, 18.646], [0.722, 1.389, 24.6], [7.832, 5.984, 18.312], [5.972, 4.888, 24.598], [7.388, 8.438, 20.912], [8.214, 2.745, 15.698], [3.815, 9.819, 13.04], [3.914, 4.6, 16.402], [10.007, 8.883, 13.099], [1.074, 6.819, 15.385], [2.886, 0.869, 15.071], [9.208, 0.937, 15.348], [9.251, 6.033, 16.025], [4.487, 8.164, 16.07], [7.336, 9.87, 17.083], [0.545, 4.43, 19.012], [2.716, 1.358, 17.561], [10.255, 4.057, 17.738], [9.664, 9.665, 14.343], [6.961, 10.369, 18.467], [5.304, 8.1, 14.291], [0.45, 7.775, 17.072], [5.095, 1.45, 13.825], [3.111, 5.794, 12.872], [5.402, 3.351, 20.3], [2.087, 5.191, 15.813], [0.169, 7.58, 13.564], [4.765, 8.771, 20.679], [6.751, 8.447, 16.87], [7.14, 0.407, 15.958], [4.588, 2.246, 16.328], [3.66, 1.016, 16.443]]}, "structure_after_r2SCAN": {"cell_angstrom": [10.5, 10.5, 30.0], "elements": "O Si O Si O O O O O O Si O Si O O O O Si O Si O O O Si O O Si O O O O Si Si Si O O Si O Si O O O O O O O Si Si Si O Si O Si Si O Si O O O O Si O Si Si O O O O O O Si O O Hf O O Hf Hf Hf Hf O Hf O O Hf O Hf Hf Hf Hf O Hf O O O Hf O O Hf Hf O O O O O O O O O O O Hf Hf O O O O O Hf O Hf Hf O Hf Hf O O O Hf O O O O O O O Hf O O O O O O O O Zr P Zr O Zr O Zr P P O O O O O O O O O O O O O O O P", "tags": "01110011101001001010010001100110000011100011000111010000011110111111101121121222211212222111122112211222212212121121222121121112222112111112121111111111111111111111111111", "positions_angstrom": [[3.092, 1.121, 7.766], [0.958, 9.114, 10.67], [5.429, 5.948, 9.688], [7.233, 8.503, 11.307], [2.183, 6.984, 5.975], [3.866, 6.94, 8.015], [1.968, 2.179, 9.822], [10.225, 8.359, 9.899], [2.384, 1.494, 12.388], [9.058, 6.115, 8.684], [4.752, 8.716, 12.872], [5.565, 9.463, 7.608], [1.804, 0.98, 8.731], [4.308, 3.949, 14.103], [3.583, 2.873, 5.952], [0.832, 9.074, 6.613], [8.212, 2.146, 10.928], [8.568, 6.41, 7.174], [1.728, 10.137, 9.7], [7.041, 9.083, 8.169], [3.903, 4.361, 8.249], [1.878, 7.973, 11.312], [1.005, 6.893, 8.286], [4.42, 4.039, 6.735], [9.868, 6.897, 6.284], [7.276, 6.894, 11.304], [3.393, 0.786, 13.43], [9.535, 0.22, 5.605], [8.294, 2.97, 8.234], [1.238, 3.762, 11.812], [6.153, 9.246, 12.243], [8.001, 0.454, 6.138], [0.483, 0.132, 6.34], [3.167, 1.306, 6.161], [6.786, 10.088, 5.4], [8.024, 4.979, 6.551], [4.157, 4.561, 12.618], [7.391, 4.463, 10.246], [-0.099, 4.426, 11.253], [7.524, 7.674, 7.415], [7.779, 2.079, 5.959], [0.487, 0.898, 7.787], [7.129, 9.006, 9.775], [0.109, 5.969, 10.803], [7.997, 10.326, 7.667], [5.934, 3.531, 6.941], [3.774, 6.914, 6.371], [8.41, 3.292, 9.793], [2.333, 2.69, 11.316], [4.352, 7.637, 11.715], [7.532, 3.424, 6.883], [5.582, 5.151, 12.169], [3.947, 5.738, 9.122], [5.308, 9.598, 6.01], [4.627, 8.132, 5.659], [0.841, 7.464, 6.762], [4.285, 0.281, 5.593], [6.964, 2.997, 13.124], [8.611, 8.896, 12.075], [0.335, 9.791, 12.051], [8.396, 2.723, 12.471], [4.343, 5.45, 5.907], [10.342, 6.791, 9.435], [6.438, 5.584, 10.874], [9.974, 3.699, 9.882], [-0.114, 1.505, 16.441], [3.747, 3.482, 11.467], [2.855, 5.875, 10.252], [9.28, 1.696, 13.332], [1.712, 0.873, 5.528], [2.967, 6.843, 11.549], [9.233, 4.164, 12.351], [3.042, 3.426, 22.13], [8.453, 7.73, 16.913], [5.96, 4.281, 16.125], [8.243, 8.672, 24.084], [2.672, 10.388, 20.017], [9.54, 3.421, 23.713], [1.628, 8.674, 22.612], [4.292, 3.422, 23.714], [5.763, 10.422, 22.322], [8.004, 4.529, 16.494], [2.733, 7.861, 18.154], [8.292, 6.921, 22.127], [0.719, 8.144, 18.602], [8.242, 1.674, 24.084], [9.54, 6.921, 23.712], [9.541, 10.42, 23.713], [6.877, 1.672, 22.609], [5.542, 4.849, 18.348], [4.402, 6.256, 16.55], [8.068, 3.216, 20.008], [0.785, 6.064, 18.511], [8.292, 10.42, 22.127], [2.994, 8.674, 24.088], [0.475, 1.589, 18.31], [6.874, 1.636, 20.531], [2.993, 5.178, 24.089], [1.627, 5.175, 22.613], [7.501, 6.954, 19.887], [8.472, 9.921, 16.776], [0.184, 5.172, 24.135], [2.993, 1.675, 24.087], [8.243, 5.173, 24.085], [0.515, 6.924, 22.324], [9.662, 4.703, 19.829], [8.293, 3.422, 22.126], [5.436, 8.671, 24.133], [1.796, 1.703, 20.399], [5.765, 3.421, 22.324], [4.022, 10.21, 16.614], [4.291, 10.421, 23.714], [5.962, 2.601, 14.78], [1.718, 8.45, 20.47], [5.436, 1.671, 24.135], [2.556, 5.277, 20.39], [0.514, 3.422, 22.325], [0.514, 10.424, 22.324], [6.878, 5.172, 22.609], [9.364, 1.948, 19.288], [1.627, 1.673, 22.613], [3.461, 7.146, 19.988], [0.974, 10.168, 18.732], [6.877, 8.672, 22.61], [5.825, 10.508, 19.978], [3.609, 4.176, 17.912], [1.169, 3.572, 18.74], [3.042, 10.423, 22.129], [4.291, 6.921, 23.713], [5.763, 6.921, 22.322], [3.043, 6.924, 22.129], [7.148, 5.123, 20.513], [9.117, 7.828, 18.878], [0.185, 8.672, 24.137], [2.217, 7.95, 15.204], [4.197, 1.114, 19.654], [3.12, 3.418, 19.884], [5.293, 6.617, 19.365], [7.284, 3.697, 18.226], [0.185, 1.671, 24.137], [7.372, 6.25, 17.838], [5.436, 5.17, 24.135], [6.878, 8.74, 20.458], [8.023, 2.813, 15.505], [3.535, 9.783, 12.873], [3.522, 4.594, 15.973], [9.855, 8.976, 12.967], [0.624, 6.815, 15.148], [2.607, 0.864, 14.918], [9.04, 1.039, 15.192], [8.887, 6.266, 15.612], [3.91, 8.127, 16.134], [6.921, 10.131, 16.753], [0.112, 4.714, 18.639], [2.412, 1.464, 17.406], [9.845, 4.367, 17.352], [9.551, 9.69, 14.257], [6.434, 10.714, 18.056], [4.888, 8.158, 14.362], [-0.004, 8.022, 16.681], [4.85, 1.365, 13.63], [3.006, 5.756, 12.767], [5.028, 3.755, 19.862], [1.682, 5.187, 15.508], [-0.091, 7.592, 13.312], [4.274, 9.079, 20.156], [6.45, 8.664, 16.604], [6.75, 0.587, 15.557], [4.33, 2.217, 16.137], [3.346, 1.046, 16.302]]}, "run_times": ["melt and quench of 2 cells with the learned potential PET-MAD, 64 runs (170 atoms): 2,089 to 5,265 s each on 4 vCPUs (AMD EPYC, Intel Xeon).", "r²SCAN relaxation, 128 runs (170 atoms): 126 to 1,198 s each on 16 vCPUs (AMD EPYC, Intel Xeon).", "HSE06 single point, 4 runs (170 atoms): 763 to 935 s each on 16 vCPUs (Intel Xeon)."]}